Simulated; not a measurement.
{"formula": "La2Ga2Ge", "space_group": "C2/m", "property": "Bader charges", "method": {"name": "r²SCAN, with Bader's analysis of the density", "program": "our DFT code", "known_error": "In our tests on over 100 crystals, our DFT code's and VASP's mean charges of an element differed by 0.01 e in the median, and by about 0.3 e at most, in perchlorates, where our DFT code's match a calculation with all the electrons."}, "notes": ["Sites are numbered by element in the order of the structure's list, and are given only where an element's atoms differ by 0.05 e or more.", "A Bader charge is not an oxidation state: in a salt it's usually smaller, and in an alloy it also counts how the atoms share the space.", "Our own script averages the atoms' charges, and gives any maximum of the density on a bond between two like atoms of a non-metal or metalloid to those atoms.", "Electrons between the atoms, as in an electride, count as an atom's unless the density has a maximum there."], "caution": "The crystal's structure or ground state is in some doubt; see the notes after the results.", "structure": {"cell": {"a": 11.467, "b": 4.312, "c": 11.256, "beta": 114.2}, "sites": [["La", "4i", 0.0971, 0, 0.4031], ["La", "4i", 0.2928, 0, 0.8592], ["Ga", "4i", 0.0115, 0, 0.8974], ["Ga", "4i", 0.3662, 0, 0.377], ["Ge", "4i", 0.4277, 0, 0.1824]], "relaxed_in": "r²SCAN", "starting_structure": "a calculated one from the Alexandria database"}, "values": {"mean_charges_e": {"La": 1.34, "Ga": -0.78, "Ge": -1.13}, "charges_of_unlike_sites_e": {"La1": 1.27, "La2": 1.42, "Ga1": -0.52, "Ga2": -1.04}, "mean_basin_volumes_Å3": {"La": 25.1, "Ga": 25.2, "Ge": 26.4}}, "ground_state": {"method": "r²SCAN", "program": "our DFT code", "energy_above_hull_meV_per_atom": 92, "magnetic_order": "none"}, "notes_on_the_results": {"notes": ["The remaining notes are on the crystal's structure and ground state.", "Another structure of this formula, one built by analogy with a form of La₂Al₂Ge, in space group Cmcm, lies 81 meV per atom below the crystal."]}, "run_times": {"this_property": ["Our DFT code, r²SCAN single point with Bader charges (10 atoms, 400 k-points): 22 s on 16 vCPUs (Intel Xeon)."]}}